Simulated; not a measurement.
{"formula": "ZrSeS", "space_group": "P6_3mc", "property": "relaxed structure and formation energy", "method": {"name": "r²SCAN+rVV10", "program": "dft", "known_error": "On layered crystals in our tests, it missed measured formation enthalpies by 0.08 eV per atom and volumes by 1.9% on average. Its competing phases and elements may have used any of our builds. Put on one zero, their energies agreed within 0.13 meV per atom in nine of ten, but about one magnetic run in fifty ended in another state."}, "notes": ["A learned potential took the relaxation's first steps, and DFT finished it. No distortion of lower symmetry was looked for, except any that an order of spins or orbitals brings, so the crystal may be unstable against one.", "The hull is built from a list of measured and predicted phases of these elements, in the same method. Most of those were relaxed by a learned potential and then loosely by DFT, which in a few left the potential's cell as it was.", "In our tests the cohesive energies of 22 transition metals missed by 0.4 eV per atom on average, and a compound carries its elements' errors in proportion.", "The formation energy is relative to ω-Zr (lower in r²SCAN+rVV10 than its usual form), trigonal Se and orthorhombic S₈."], "caution": "Some of these results are doubtful; see the notes after them.", "structure": {"cell": {"a": 3.732, "c": 12.207}, "sites": [["Zr", "2b", "1/3", "2/3", 0], ["Se", "2a", 0, 0, 0.1327], ["S", "2b", "1/3", "2/3", 0.3865]], "relaxed_in": "r²SCAN+rVV10", "before_relaxation": {"source": "a calculated one from the Open Quantum Materials Database", "space_group": "Cmc2_1", "cell": {"a": 3.743, "b": 6.481, "c": 13.173}, "sites": [["Zr", "4a", 0, 0.2212, 0], ["Se", "4a", 0, 0.4455, 0.3747], ["S", "4a", 0, 0.1122, 0.6062]]}}, "values": {"formation_energy_eV_per_atom": -1.678, "energy_above_hull_meV_per_atom": 5, "cohesive_energy_eV_per_atom": 5.6, "band_gap_eV": 0.99, "gap_is_direct": false, "least_direct_gap_eV": 1.53, "density_g_per_cm3": 4.56, "volume_Å3_per_atom": 24.54, "magnetic_order": "none", "dimensions_of_bonding": 2, "is_polar": true, "nearest_neighbours_Å": {"Zr–S": 2.56, "Zr–Se": 2.7}, "neighbours": {"Zr": "3 S at 2.56 Å and 3 Se at 2.70 Å [ZrS₃Se₃ octahedron]", "Se": "3 Zr at 2.70 Å", "S": "3 Zr at 2.56 Å"}, "shortest_distances_of_other_pairs_Å": {"Zr–Zr": 3.73}, "lowest_mixture_of_other_formulas": [{"formula": "ZrS2", "space_group": "P-3m1", "share_of_atoms": 0.5, "formation_energy_eV_per_atom": -1.796, "structure_is_from": "the Materials Project"}, {"formula": "ZrSe2", "space_group": "P-3m1", "share_of_atoms": 0.5, "formation_energy_eV_per_atom": -1.57, "structure_is_from": "the Materials Project"}], "energy_above_that_mixture_meV_per_atom": 5}, "measured": ["Measured on ZrSSe (alloy, P-3m1): band gap 1.32 eV (optical absorption)."], "notes_on_the_results": {"notes": ["The crystal's relaxation began in space group Cmc2_1 with 6 atoms in the primitive cell, and ended within 0.03 Å of the higher symmetry of space group P6_3mc.", "Through its 3 Se and 3 S, Zr shares edges with 6 Zr.", "The strongest bonds, judged by their lengths, form layers, and the shortest contact between those is Se–S at 3.77 Å.", "Another structure of this formula, one from the Materials Project in space group P3m1, lies 4 meV per atom below the crystal, which counts as a tie, and has nearly the same volume.", "No moments survive from a start with parallel spins.", "The band gap is indirect, from Γ to M. The least direct gap lies at Γ.", "At its size, the gap in r²SCAN+rVV10 is typically 20 to 40% too narrow, by our tests, and can be under half the real one."]}, "run_times": {"relaxation_and_ground_state": ["The learned potential PET-MAD, first guess at the structure, which DFT may not use (6 atoms): 12 s on 4 vCPUs (Intel Xeon).", "r²SCAN+rVV10 single point, 2 runs (6 atoms): 11 s (72 k-points, spin-polarised) and 16 s (240 k-points) on 4 vCPUs (Intel Xeon).", "r²SCAN+rVV10 relaxation, 2 runs (6 atoms, 128 k-points): 10 s (2 steps) and 34 s (9 steps) on 4 vCPUs (Intel Xeon).", "r²SCAN+rVV10 relaxation (6 atoms, 300 k-points, 5 steps): 10 s on 16 vCPUs (AMD EPYC).", "r²SCAN+rVV10 single point with band energies (6 atoms, 168 k-points, bands at 156 k-points): 8 s on 16 vCPUs (AMD EPYC).", "r²SCAN+rVV10 single point with band energies (6 atoms, 168 k-points, bands at 23 k-points): 12 s on 4 vCPUs (AMD EPYC).", "Together these used 11 vCPU-minutes."]}}